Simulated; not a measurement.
{"formula": "Ti4IrAl", "space_group": "C2/m", "property": "plasma frequency and Fermi velocity", "method": {"name": "r²SCAN", "program": "The DFT code and BoltzTraP2 26.3.1", "known_error": "In our tests on 28 metals, its plasma frequencies missed the measured ones by 13% in the median and were mostly too high, most of all in the magnets Fe and FeSn, at 1.7 and 2.6 times the measured."}, "notes": ["BoltzTraP2 interpolated the bands from 614 irreducible k-points. The sums over the Fermi surface are at 300 K, without spin–orbit coupling. The plasma frequency is Drude's, unscreened. All electrons are taken to have one mean free path λ, which isn't calculated. Correlations that make electrons heavier are left out."], "values": {"plasma_frequency_eV": 3.18, "rms_fermi_velocity_1e5_m_per_s": 3.08, "resistivity_times_mean_free_path_1e-16_ohm_m2": 15.8, "lowest_plasma_frequency_eV": 2.22, "highest_plasma_frequency_eV": 4.17, "resistivity_times_mean_free_path_along_best_axis_1e-16_ohm_m2": 9.8, "resistivity_times_mean_free_path_along_worst_axis_1e-16_ohm_m2": 27.3}, "structure": {"cell": {"a": 10.36, "b": 3.101, "c": 6.211, "beta": 107.32}, "sites": [["Ti", "4i", 0.3341, 0, 0.6738], ["Ti", "4i", 0.3386, 0, 0.1608], ["Ir", "2a", 0, 0, 0], ["Al", "2c", 0, 0, 0.5]], "relaxed_in": "r²SCAN", "starting_structure": "a calculated one from the Alexandria database"}, "ground_state": {"method": "r²SCAN", "program": "dft", "energy_above_hull_meV_per_atom": 59, "magnetic_order": "none"}, "notes_on_the_results": {"notes": ["The plasma frequency is 4.17 eV along b, 2.83 along c and 2.22 normal to the bc plane, with a root mean square of 3.18. On their own k-mesh, these sums have 0.65 states per eV and atom at the Fermi level.", "The resistivity times λ is 9.80 × 10⁻¹⁶ Ω m² along b, 19.8 at 7° from c and 27.3 at 7° from the normal to the bc plane, with a harmonic mean of 15.8."]}, "run_times": {"this_property": ["r²SCAN single point with band energies, 3 runs (6 atoms, 540 k-points): from 9 s (bands at 248 k-points) to 11 s (bands at 320 k-points) on 16 vCPUs (AMD EPYC), summing to 30 s.", "BoltzTraP2, band interpolation and Boltzmann transport, 2 runs (6 atoms, 6 bands): 4 s (248 irreducible k-points) and 5 s (614 irreducible k-points) on 4 vCPUs (AMD EPYC).", "Together these used 8.6 vCPU-minutes."]}}